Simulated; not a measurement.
{"formula": "CrFeB3", "space_group": "Cmcm", "property": "relaxed structure and formation energy", "method": {"name": "r²SCAN", "program": "dft", "known_error": "On magnetic metals in our tests, it missed measured formation enthalpies by 0.08 eV per atom and volumes by 2% on average. Its competing phases and elements may have used any of our builds. Put on one zero, their energies agreed within 0.13 meV per atom in nine of ten, but about one magnetic run in fifty ended in another state."}, "notes": ["A learned potential took the relaxation's first steps, and DFT finished it. No distortion of lower symmetry was looked for, except any that an order of spins or orbitals brings, so the crystal may be unstable against one.", "The hull is built from a list of measured and predicted phases of these elements, in the same method. Most of those were relaxed by a learned potential and then loosely by DFT, which in a few left the potential's cell as it was.", "In our tests the cohesive energies of 22 transition metals missed by 0.4 eV per atom on average, and a compound carries its elements' errors in proportion.", "The states at the Fermi level are averaged over about 0.1 eV.", "A label such as B1 counts that element's sites, in the structure's order.", "The formation energy is relative to antiferromagnetic bcc Cr, ferromagnetic bcc Fe and α-rhombohedral B.", "Our list of phases has no other structure of this formula, so none was compared.", "r²SCAN puts the magnetic metals Cr, Fe and Co too low in energy beside many of their compounds, so one that has been made can seem unstable, most of all where that element is among its competing phases. In our tests, the formation energies of CoSb, Co₂P, Zr₂Co, HfCo₂, FeGe, FeSi and Cr₃Si lay about 0.1 to 0.2 eV per atom above measured ones, but those of Pt's alloys with Cr or Fe (CrPt₃, FePt, FePt₃ and Fe₃Pt) lay about as far below.", "r²SCAN can give a metal moments that are too large, or that the real one lacks, and can choose the wrong order."], "structure": {"cell": {"a": 3.018, "b": 17.555, "c": 2.958}, "sites": [["Cr", "4c", 0, 0.0718, 0.25], ["Fe", "4c", 0, 0.7966, 0.25], ["B", "4c", 0, 0.3786, 0.25], ["B", "4c", 0, 0.4753, 0.25], ["B", "4c", 0, 0.6765, 0.25]], "relaxed_in": "r²SCAN", "before_relaxation": {"source": "a calculated one from the Open Quantum Materials Database", "space_group": "Cmcm", "cell": {"a": 2.96, "b": 17.564, "c": 2.946}, "sites": [["Cr", "4c", 0, 0.0732, 0.25], ["Fe", "4c", 0, 0.7983, 0.25], ["B", "4c", 0, 0.3769, 0.25], ["B", "4c", 0, 0.4754, 0.25], ["B", "4c", 0, 0.6794, 0.25]]}}, "values": {"formation_energy_eV_per_atom": -0.308, "energy_above_hull_meV_per_atom": 9, "cohesive_energy_eV_per_atom": 5.65, "band_gap_eV": 0.0, "states_at_fermi_level_per_eV_per_atom": 0.3, "unenhanced_sommerfeld_coefficient_mJ_per_K2_per_mol_of_atoms": 0.7, "density_g_per_cm3": 5.94, "volume_Å3_per_atom": 7.84, "magnetic_order": "antiferromagnetic", "kind_of_order_is_decided_in_this_method": true, "net_moment_μB_per_formula_unit": 0.0, "dimensions_of_bonding": 3, "is_polar": false, "nearest_neighbours_Å": {"B–B": 1.7, "Fe–B": 2.09, "Cr–B": 2.27}, "neighbours": {"Cr": "12 B (6 at 2.27, 4 at 2.29 and 2 at 2.38 Å), 2 Fe at 2.74 Å and 6 Cr (2 at 2.92, 2 at 2.96 and 2 at 3.02 Å)", "Fe": "7 B (2 at 2.09, 1 at 2.11 and 4 at 2.17 Å), 4 Fe at 2.67 Å and 2 Cr at 2.74 Å", "B1": "3 B (1 at 1.70 and 2 at 1.77 Å), 2 Fe at 2.09 Å and 4 Cr at 2.29 Å", "B2": "3 B (1 at 1.70 and 2 at 1.71 Å) and 6 Cr at 2.27 Å", "B3": "2 B at 1.77 Å (114° apart), 5 Fe (1 at 2.11 and 4 at 2.17 Å) and 2 Cr at 2.38 Å"}, "lowest_mixture_of_other_formulas": [{"formula": "CrB2", "space_group": "P6/mmm", "share_of_atoms": 0.6, "formation_energy_eV_per_atom": -0.351, "structure_is_from": "the Materials Project"}, {"formula": "FeB", "space_group": "Cmcm", "share_of_atoms": 0.4, "formation_energy_eV_per_atom": -0.265, "structure_is_from": "the Materials Project"}], "energy_above_that_mixture_meV_per_atom": 9}, "notes_on_the_results": {"notes": ["The relaxed crystal is itself among the listed phases, one from OQMD.", "Its electrons could fill whole bands, but these overlap the next by at least 0.82 eV."]}, "run_times": {"relaxation_and_ground_state": ["The learned potential PET-OMat, first guess at the structure, which DFT may not use (10 atoms): 9 s on 4 vCPUs (Intel Xeon).", "r²SCAN single point, 16 runs (10 atoms): from 7 s (640 k-points, light settings) to 30 s (640 k-points, spin-polarised, light settings) on 4 vCPUs (AMD EPYC), summing to 5.2 min.", "r²SCAN single point, 24 runs (spin-polarised): from 7 s (20 atoms, 320 k-points, light settings) to 22 s (20 atoms, 576 k-points) on 16 vCPUs (AMD EPYC), summing to 5.0 min.", "r²SCAN relaxation, 6 runs: from 11 s (10 atoms, 528 k-points, 8 steps) to 24 s (20 atoms, 264 k-points, spin-polarised, 7 steps) on 16 vCPUs (AMD EPYC), summing to 1.9 min.", "r²SCAN single point with band energies (10 atoms, 1,152 k-points, bands at 490 k-points, spin-polarised): 28 s on 16 vCPUs (AMD EPYC).", "Together these used 2.3 vCPU-hours."]}}